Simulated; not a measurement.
{"formula": "Rb3DySc2Te6", "space_group": "C2/m", "property": "electric field gradients and quadrupole couplings", "method": {"name": "r²SCAN+rVV10", "program": "our DFT code", "known_error": "In our tests on 74 crystals, 83 quadrupole couplings of various elements lay typically 10% from the measured ones, and within 25% four times in five, though small ones can be far off."}, "notes": ["The gradients are for atoms at rest. Vzz is the tensor's principal value of largest size. A coupling is the size of eQVzz/h, for the isotope's tabulated quadrupole moment Q (Stone, IAEA, INDC(NDS)-0833, 2021). A site's number counts its element's sites in the structure's order.", "Spin–orbit coupling is left out, which can move the gradients at and beside Te. In our tests it moved some heavy elements' by next to nothing, and Bi's in Bi₂Se₃ by over half.", "Any hyperfine field from the 4f moments of Dy is left out.", "The remaining notes are on the crystal's structure and ground state.", "Dy is calculated as trivalent, with its 4f electrons held in the core, so their moment and levels are left out. Its PAW file is pslibrary's, regenerated with an added f projector that was set by agreement with VASP.", "The ground state leaves out spin–orbit coupling, which may narrow its gap.", "The gap in r²SCAN+rVV10 is typically 20 to 30% too narrow, by our tests."], "values": {"sites": {"Rb1": {"Vzz_1e21_V_per_m2": -4.36, "asymmetry": 0.01, "isotope": "87Rb", "quadrupole_coupling_size_MHz": 14.1, "highest_NQR_line_MHz": 7.04}, "Rb2": {"Vzz_1e21_V_per_m2": -4.26, "asymmetry": 0.03, "isotope": "87Rb", "quadrupole_coupling_size_MHz": 13.8, "highest_NQR_line_MHz": 6.88}, "Dy": {"Vzz_1e21_V_per_m2": null}, "Sc": {"Vzz_1e21_V_per_m2": -0.13, "asymmetry": 0.53, "Vzz_axis": "at 52° to its shortest bond (to Te)", "isotope": "45Sc", "quadrupole_coupling_size_MHz": 0.691, "highest_NQR_line_MHz": 0.144}, "Te1": {"Vzz_1e21_V_per_m2": -4.3, "asymmetry": 0.47}, "Te2": {"Vzz_1e21_V_per_m2": -4.2, "asymmetry": 0.4}}}, "structure": {"cell": {"a": 7.555, "b": 13.083, "c": 8.775, "beta": 106.69}, "sites": [["Rb", "2a", 0, 0, 0], ["Rb", "4g", 0, 0.3372, 0], ["Dy", "2d", 0, 0.5, 0.5], ["Sc", "4h", 0, 0.1672, 0.5], ["Te", "4i", 0.2203, 0, 0.6936], ["Te", "8j", 0.2373, 0.3279, 0.6953]], "relaxed_in": "r²SCAN+rVV10", "starting_structure": "a calculated one from the Alexandria database"}, "ground_state": {"method": "r²SCAN+rVV10", "program": "our DFT code", "energy_above_hull_meV_per_atom": 4, "magnetic_order_without_4f_moments": "none"}, "notes_on_the_results": {"notes": ["In 10²¹ V/m², Vzz comes out as +0.95 (asymmetry 0.46) at Dy. That isn't given as a value, since the 4f electrons are frozen as a round shell, which leaves out their own gradient."]}, "run_times": {"this_property": ["Our DFT code, r²SCAN+rVV10 single point with electric field gradients (12 atoms, 100 k-points): 25 s on 16 vCPUs (Intel Xeon)."]}}